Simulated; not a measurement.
{"material": "amorphous SiO₂/largely crystalline HfO₂ with an oxide layer of 50% P and 50% Zr", "family": "dipole layers between amorphous silica and largely crystalline hafnia", "design": {"dopant": "Zr", "codopant": "P", "share": 50}, "added_cations_1e14_per_cm2": {"P": 3.63, "Zr": 3.63}, "method": "Learned potentials made this structure. NEP89 quenched the two films, and PET-MAD relaxed them, and then, with every mass set to 25 u, melted the middle of the stack at 5000 K, held it at 3200 K for 4.5 ps, cooled it to 1400 K in 9 ps and then to 100 K, and relaxed it. r²SCAN in our DFT code at 500 eV (PAW, Γ point, dipole correction) then relaxed it for up to 12 steps, towards 0.12 eV/Å. Atoms tagged 0 stayed where the potentials put them, and those tagged 2 moved as one body. The undoped stacks' and crystalline oxides' values were calculated beforehand in our DFT code, with the same PAW files. A threshold shift is the vacuum step of a blank, which is the same stack with a layer of HfO₂, less this stack's. In trials with P alone, no chain of bonds joined the silica to the hafnia in 3 of 16 cells. The shift of such a cell is that of two separate faces with the oxide between them, and not of a bonded gate stack.", "check_against_measurements": {"summary": "This method missed its check against measured shifts twice. At first, against the stack with no layer, only three of La, Al, Y, Mg and Sc had the right sign, where four were asked. The blank was brought in after that, and Ti, Ta, Sr and three lanthanides were tried, the last with Y standing in for them in the melt. Differences between layers were then 0.32 V off (root mean square), where 0.25 was allowed and predicting no change gives 0.44. Against the blank, ten of the 11 shifts were too negative, and two of the three measured as positive weren't reproduced. The most negative shift was about twice the largest reported for it, and for the four new elements with negative measured shifts, differences were no better than predicting none. So the check supports a large change's direction, and not its size. Most measured doses are unknown, and two values are inferred from abstracts. The other elements, and the gap, thickness and energy, are unchecked.", "properties": {"threshold shift": {"bar": "missed, with differences between layers 0.32 V off, where 0.25 was allowed and predicting no change gives 0.44, and two of three measured positive shifts not reproduced", "least_change_taken_as_resolved": "0.75 V"}}}, "limits": "There is no silicon channel, gate metal or fixed charge, and the layer was put at the interface by hand. The potentials have no explicit long-range electrostatics. PET-MAD's energies favour large dipoles more than r²SCAN's do, so it probably exaggerates differences between layers. The slab's free faces can set its gap. The melt's height is fixed by an assumed volume for each oxide, which the added thickness mostly repeats.", "zero_of_the_shifts": "The blank only adds HfO₂ to HfO₂, which should shift nothing, yet its vacuum step lies 0.26 ± 0.05 V from that of the stack with no layer, for an unknown cause. So the zero of these shifts is unsure by about that much, and those from the blank were mostly more negative than the measured ones.", "cells": 127, "threshold_shift_V": {"mean": -0.347, "standard_error": 0.082}, "added_thickness_angstrom": {"mean": 3.283, "standard_error": 0.024}, "slab_gap_r2SCAN_plus_HSE06_opening_eV": {"mean": 4.984, "standard_error": 0.055}, "energy_per_cation_from_crystalline_oxide_eV": {"mean": -0.268, "standard_error": 0.029}, "single_cells_shifts_V": [-0.13, -0.67, -0.43, -0.89, 0.76, 0.37, -0.94, -0.24, -0.33, 0.38, -1.75, -0.6, -1.04, -1.29, -0.1, -1.53, -1.31, -1.03, 0.14, 0.14, -0.83, -1.16, 1.12, -0.39, 0.94, -1.12, -1.61, -3.61, 0.34, -0.89, -0.12, -0.7, -0.61, -1.66, 0.8, -1.0, -0.62, -1.06, 0.53, -0.82, 1.43, -0.27, -0.26, -0.55, -0.71, -0.19, -0.45, 1.02, -0.44, -0.01, -0.29, 0.6, -0.34, -0.66, 1.52, -0.14, -1.07, 0.41, -1.27, -0.69, -0.56, -0.99, 0.53, -0.54, 0.0, 0.1, 1.2, -2.39, -0.95, -0.08, 0.69, 0.27, -0.47, 0.5, 0.1, -0.11, -2.26, 0.96, -0.45, -0.66, 1.23, -0.16, -0.5, -0.57, -1.03, -1.49, -1.17, 0.8, -0.66, -0.6, -2.34, -0.38, 1.29, -0.17, -0.16, 0.11, -1.43, -1.05, -0.13, 0.55, -0.76, -0.82, -0.28, -0.55, -0.44, -1.24, 0.65, -0.4, -0.99, -0.01, -0.12, -1.18, 0.61, -1.09, 0.21, 1.22, -3.02, 0.81, -0.37, 0.64, -0.65, 1.4, -0.58, -0.8, -0.92, 0.48, 2.42], "report": "Means over 127 cells, each ± its standard error. Learned potentials melted, quenched and relaxed them, and r²SCAN relaxed their middles further.\nLeft out: 1 because the gap was under 0.2 eV.\nThreshold shift from the blank: −0.35 ± 0.08 V. Single cells scatter by 0.92 V, with quartiles of −0.91, −0.43 and +0.18 V.\nThat is a dipole of −0.13 ± 0.03 D for each added cation, counted positive where the hafnia's side is positive.\nFrom the stack with no layer, the shift would be −0.08 ± 0.08 V. The check against measurements didn't settle which zero is better.\nFormal ionic charges on the same atoms, with no electronic screening, would give −0.59 ± 0.32 V from the blank.\nIn 4 of the cells, HSE06 at fixed atoms moves the shift by −0.02 ± 0.01 V. That isn't included.\nNo measured shift was compared for P.\nNo measured shift was compared for Zr.\nP: effective coordination number 3.9, with P–O bonds of 1.54 Å. Of its oxygens, 16% also bind Si and 47% Hf. Its depths have a standard deviation of 1.6 Å.\nZr: effective coordination number 5.0, with Zr–O bonds of 2.06 Å. Of its oxygens, 23% also bind Si and 48% Hf. Its depths have a standard deviation of 1.8 Å.\nAgainst the stack with no layer, Si–O–Si bridges change by −0.0 ± 0.2 a cell, and oxygens on just one Si by +0.1 ± 0.4. Against the blank, whose HfO₂ itself opens about two bridges, they change by +2.0 ± 0.2 and −4.0 ± 0.4.\nThickness added to the stack with no layer: +3.28 ± 0.02 Å. The melt was held 3.21 Å taller, by an assumed 44.3 Å³ for each added cation with its oxygen, so this thickness mostly repeats an input.\nGap of the whole slab: 4.98 ± 0.05 eV, against 5.09 in the blank. It is r²SCAN's mean of 3.89 eV, plus the 1.10 eV that HSE06 adds in 4 of the cells.\nIn r²SCAN the highest filled state lies 95% on O, with 42% in the two unmelted outer layers. In r²SCAN the lowest empty state lies 39% on O, 34% on Hf, 24% on Zr, with 37% in the two unmelted outer layers. A state's shares are as our DFT code divides it among the atoms, and another division would give other shares.\nEnergy to take in a cation from P₂O₅ (space group 62, relaxed in r²SCAN in VASP) and ZrO₂ (space group 14, relaxed in r²SCAN in VASP): −0.27 ± 0.03 eV. It includes what the fast quench leaves in the glass.\nIn trials with P alone, no chain of bonds joined the silica to the hafnia in 3 of 16 cells. The shift of such a cell is that of two separate faces with the oxide between them, and not of a bonded gate stack.\nr²SCAN's root mean square force on the melted atoms was 0.21 eV/Å before it relaxed them. The largest force left in a cell has a median of 0.10 eV/Å, and is at most 2.05.", "run_times": ["melt and quench of 2 cells with the learned potential PET-MAD, 64 runs (170 atoms): 2,089 to 5,265 s each on 4 vCPUs (AMD EPYC, Intel Xeon).", "r²SCAN relaxation in our DFT code, 128 runs (170 atoms): 126 to 1,198 s each on 16 vCPUs (AMD EPYC, Intel Xeon).", "HSE06 single point in our DFT code, 4 runs (170 atoms): 763 to 935 s each on 16 vCPUs (Intel Xeon)."]}